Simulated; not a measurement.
{"formula": "Ni2Ge", "space_group": "Pnma", "property": "electron–phonon coupling and superconductivity", "method": {"name": "Harmonic phonons and their coupling to the electrons by linear response in r²SCAN, without spin–orbit coupling, and then the isotropic Eliashberg equations, with an assumed μ* of 0.13, the conventional value (arXiv:cond-mat/9604124), which we take at the phonons' root mean square energy", "program": "dft", "known_error": "In our tests on 39 superconductors it gave 0.3 to 5.5 times the measured transition temperature, and typically 1.3 times, on 20 its λ was typically 1.5 times the value inferred from experiment, and a few metals that hardly superconduct, or don't, got transitions of up to 12 K."}, "notes": ["The mesh of phonons stands for a supercell 11 Å wide. The electrons' smearing of 0.4 eV, with which the phonons were calculated, can hide a weak charge-density wave. For the sums over the Fermi surface, the phonons and their coupling were interpolated onto a much denser mesh.", "A transition temperature of zero means that none was found down to 0.1 K."], "caution": "Some of these results are doubtful; see the notes after them.", "values": {"electron_phonon_coupling_lambda": 0.33, "lambda_by_the_element_that_moves": {"Ni": 0.22, "Ge": 0.11}, "three_lowest_branches_share_of_lambda_percent": 30, "most_strongly_coupled_share_of_the_zone_that_gives_half_of_lambda_percent": 41, "superconducting_temperature_K": 0.0, "superconducting_temperature_at_other_mu_star_K": {"0.10": 0.14, "0.16": 0}, "superconducting_temperature_anisotropic_K": 0.0, "sommerfeld_coefficient_with_phonon_enhancement_mJ_per_K2_per_mol_of_formula_units": 5.3, "states_of_both_spins_at_fermi_level_per_eV_per_atom": 0.57, "plasma_energy_eV": 4.2, "root_mean_square_fermi_speed_1e6_m_per_s": 0.37, "coupling_weighted_logarithmic_mean_phonon_energy_meV": 14, "coupling_weighted_root_mean_square_phonon_energy_meV": 18, "lambda_times_mean_square_phonon_energy_meV2": 100, "phonon_energy_below_which_half_of_lambda_lies_meV": 15, "highest_phonon_energy_meV": 37}, "structure": {"cell": {"a": 5.096, "b": 3.788, "c": 7.183}, "sites": [["Ni", "4c", 0.0437, 0.25, 0.2072], ["Ni", "4c", 0.171, 0.25, 0.5604], ["Ge", "4c", 0.2124, 0.25, 0.8867]], "relaxed_in": "r²SCAN", "starting_structure": "a calculated one from the Materials Project"}, "ground_state": {"method": "r²SCAN", "program": "dft", "energy_above_hull_meV_per_atom": 3, "magnetic_order": "none"}, "notes_on_the_results": {"notes": ["The density of states is averaged over much less than 0.1 eV, and a mean over that range differs from it.", "With an eighth of the points on the mesh for the Fermi surface, λ comes out 10% higher. That is usually mostly the coarser mesh's own error, and no error bar. The full mesh's density of states is within 3% of the converged one. The phonons' own mesh wasn't refined. At q = (0, 0, 0.5), q = (0, 0.5, 0), q = (0, 0.5, 0.5), q = (0.5, 0, 0.5), q = (0.5, 0.5, 0) and q = (0.5, 0.5, 0.5) in the reciprocal axes of the cell that is given, where a distortion would double the primitive cell, the phonons are merely interpolated, so an instability there could be missed.", "The Fermi level lies on a narrow peak, where the density of states is 27% above its mean over about 0.2 eV either way. The smeared phonons don't feel that peak, and scattering would wash it out, so λ may be too high."]}, "run_times": {"this_property": ["r²SCAN single point, 2 runs (12 atoms): 5 s (72 k-points) and 18 s (630 k-points) on 4 vCPUs (AMD EPYC).", "r²SCAN relaxation (12 atoms, 280 k-points, 4 steps): 16 s on 4 vCPUs (AMD EPYC 9R45).", "r²SCAN DFPT electron–phonon coupling with its ground state, Boltzmann resistivity and Eliashberg equations (12 atoms, 324 k-points, 12-point q-mesh, 6,144-point fine k- and q-mesh): 5.4 h on 60 vCPUs (Intel Xeon).", "Together these used 322 vCPU-hours."]}}